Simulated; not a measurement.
{"formula": "CaPt6Ga4", "space_group": "P-6m2", "property": "relaxed structure and formation energy", "method": {"name": "r²SCAN", "program": "our DFT code", "known_error": "On alloys and other crystals with few anions or none in our tests, it missed measured formation enthalpies by 0.05 eV per atom and volumes by 1.5% on average. Its competing phases and elements may have used any of our builds. Put on one zero, their energies agreed within 0.13 meV per atom in nine of ten, but about one magnetic run in fifty ended in another state."}, "notes": ["A learned potential took the relaxation's first steps, and DFT finished it. No distortion of lower symmetry was looked for, except any that an order of spins or orbitals brings, so the crystal may be unstable against one.", "The values with spin–orbit coupling rest on a further run, with no atom moved. All the others leave it out. In our tests on six compounds, our DFT code and VASP differed by 0.01 eV per atom on average in the coupling's effect on the formation energy.", "The hull is built from a list of measured and predicted phases of these elements, in the same method. Most of those were relaxed by a learned potential and then loosely by DFT, which in a few left the potential's cell as it was.", "In our tests the cohesive energies of 22 transition metals missed by 0.4 eV per atom on average, and a compound carries its elements' errors in proportion.", "The states at the Fermi level are averaged over about 0.1 eV.", "A label such as Pt1 counts that element's sites, in the structure's order.", "The formation energy is relative to fcc Ca, fcc Pt and α-Ga.", "Our list of phases has no other structure of this formula, so none was compared."], "values": {"formation_energy_eV_per_atom": -0.813, "energy_above_hull_meV_per_atom": 0, "cohesive_energy_eV_per_atom": 5.13, "band_gap_eV": 0.0, "states_at_fermi_level_per_eV_per_atom": 0.32, "unenhanced_sommerfeld_coefficient_mJ_per_K2_per_mol_of_atoms": 0.74, "density_g_per_cm3": 13.7, "volume_Å3_per_atom": 16.41, "magnetic_order": "none", "formation_energy_with_spin_orbit_eV_per_atom": -0.774, "band_gap_with_spin_orbit_eV": 0.0, "states_at_fermi_level_with_spin_orbit_per_eV_per_atom": 0.32, "dimensions_of_bonding": 3, "is_polar": false, "nearest_neighbours_Å": {"Pt–Ga": 2.5, "Ca–Ga": 3.16}, "neighbours": {"Ca": "6 Ga at 3.16 Å and 6 Pt at 3.17 Å", "Pt1": "5 Ga (1 at 2.53 and 4 at 2.60 Å) and 6 Pt (2 at 2.93 and 4 at 2.97 Å)", "Pt2": "4 Ga (2 at 2.50 and 2 at 2.60 Å), 6 Pt (4 at 2.97 and 2 at 2.98 Å) and 2 Ca at 3.17 Å [distorted cuboctahedron]", "Ga1": "9 Pt (3 at 2.53 and 6 at 2.60 Å) [tricapped trigonal prism]", "Ga2": "6 Pt (2 at 2.50 and 4 at 2.60 Å), 2 Ga at 3.00 Å and 2 Ca at 3.16 Å"}, "shortest_distances_of_other_pairs_Å": {"Ca–Ca": 3.9}, "lowest_mixture_of_other_formulas": [{"formula": "CaPt3Ga2", "space_group": "P6/mmm", "share_of_atoms": 0.545, "formation_energy_eV_per_atom": -0.938, "structure_is_from": "OQMD"}, {"formula": "Pt3Ga2", "space_group": "P6_3/mmc", "share_of_atoms": 0.455, "formation_energy_eV_per_atom": -0.632, "structure_is_by_analogy": true}], "energy_above_that_mixture_meV_per_atom": -14}, "structure": {"cell": {"a": 7.31, "c": 3.901}, "sites": [["Ca", "1a", 0, 0, 0], ["Pt", "3j", 0.5329, 0.4671, 0], ["Pt", "3k", 0.1975, 0.8025, 0.5], ["Ga", "1c", "1/3", "2/3", 0], ["Ga", "3k", 0.8033, 0.1967, 0.5]], "relaxed_in": "r²SCAN", "before_relaxation": {"source": "a calculated one from the Alexandria database", "space_group": "P-6m2", "cell": {"a": 7.399, "c": 3.913}, "sites": [["Ca", "1a", 0, 0, 0], ["Pt", "3j", 0.5329, 0.4671, 0], ["Pt", "3k", 0.197, 0.803, 0.5], ["Ga", "1c", "1/3", "2/3", 0], ["Ga", "3k", 0.8033, 0.1967, 0.5]]}}, "notes_on_the_results": {"notes": ["The relaxed crystal is itself among the listed phases, one from Alexandria.", "No lower state came from starting with parallel spins."]}, "run_times": {"relaxation_and_ground_state": ["The learned potential PET-MAD, first guess at the structure, which DFT may not use (11 atoms): 9 s on 4 vCPUs (Intel Xeon).", "Our DFT code, r²SCAN single point, 5 runs (11 atoms): from 19 s (54 k-points, spin-polarised) to 35 s (225 k-points, spin-polarised, light settings) on 4 vCPUs (AMD EPYC), summing to 2.0 min.", "Our DFT code, r²SCAN relaxation (11 atoms, 250 k-points, 5 steps): 10 s on 16 vCPUs (AMD EPYC).", "Our DFT code, r²SCAN single point with band energies (11 atoms, 360 k-points, bands at 128 k-points): 20 s on 16 vCPUs (AMD EPYC).", "Our DFT code, r²SCAN single point with density of states (11 atoms, 128 k-points, 1,024-point k-mesh for the density of states): 45 s on 4 vCPUs (AMD EPYC).", "Our DFT code, r²SCAN+SOC single point with density of states (11 atoms, 128 k-points, 1,024-point k-mesh for the density of states): 28 s on 16 vCPUs (AMD EPYC).", "Together these used 27 vCPU-minutes."]}}